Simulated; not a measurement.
{"subject": "GaN with Y on 2.78% of the Ga sites (1.2×10²¹ cm⁻³)", "series": ["Dopants on 2.78% of the Ga sites of GaN (1.2×10²¹ cm⁻³)", "Y on Ga in GaN"], "host": {"name": "GaN", "space_group": "P6_3mc", "conventional_vectors_ang": {"a": [1.592, 2.757, 0.0], "b": [1.592, -2.757, 0.0], "c": [0.0, 0.0, -5.184]}, "about": "Its lattice was relaxed beforehand in our DFT code, with r²SCAN.", "conduction_edge_at": "Γ", "valence_edge_at": "Γ"}, "cell": {"about": "One neutral dopant in a periodic cell with the undoped lattice, so the dopants form an ordered array, all of them substitutional, with no pairs, clusters or compensating defects. It doesn't show whether so much can be dissolved, or how much of it would be active in a real sample. In particular, one neutral dopant can't form a negative DX centre by taking another's electron.", "formula": "Ga35N36Y", "nearest_dopants_apart_ang": 9.6, "vectors_ang": [[4.776, -8.272, 0.0], [-4.776, -8.272, 0.0], [0.0, 0.0, -10.369]]}, "structure": {"method": "r²SCAN in VASP 6.6.1 (our patched build), on a k-mesh of 3×3×3, through Γ, with our own optimiser. PBEsol first relaxed 6 starts with no symmetry in a cell of 72 atoms: the dopant on its site, with its neighbours moved out or in, with a bond broken in either of two ways, and shaken. r²SCAN then relaxed the lowest few there, each with the symmetry that it nearly had, and the best once more with no symmetry and a bond stretched. A form with less symmetry is taken only if it's lower by about 0.03 eV. In r²SCAN, a dopant whose valence differs from the replaced atom's began with a moment, and unless one is given lost it, or was lower without it. A hybrid's own relaxation, which wasn't run, might trap a carrier that this leaves free.", "site": "Ga site, beside 4 N", "point_group": "3m", "keeps_the_site's_symmetry": true, "dopant's_move_ang": 0.03, "bonds_ang": ["N 2.162", "N 2.162", "N 2.162", "N 2.194"], "the_replaced_atom's_bonds_ang": ["N 1.946", "N 1.946", "N 1.946", "N 1.954"], "atoms_near_the_dopant_ang": ["Y 0.000 0.000 0.000", "N 0.000 2.047 -0.694", "N -1.773 -1.024 -0.694", "N 1.773 -1.024 -0.694", "N 0.000 0.000 2.194", "N 0.000 0.000 -3.147", "Ga 0.000 1.890 -2.607", "Ga -1.637 -0.945 -2.607", "Ga 1.637 -0.945 -2.607", "Ga -1.621 -2.784 0.027", "Ga 1.601 2.796 0.027", "Ga 1.621 -2.784 0.027", "Ga 3.221 -0.011 0.027", "Ga -1.601 2.796 0.027", "Ga -3.221 -0.011 0.027", "Ga 0.000 1.856 2.686", "Ga -1.607 -0.928 2.686", "Ga 1.607 -0.928 2.686", "N 0.000 -3.672 -0.605", "N 3.180 1.836 -0.605", "N -3.180 1.836 -0.605", "N -1.591 -2.752 1.986", "N 1.587 2.754 1.986", "N 1.592 -2.752 1.986", "N 3.179 -0.002 1.986", "N -1.587 2.754 1.986", "N -3.179 -0.002 1.986"]}, "lattice_strain": {"method": "r²SCAN in VASP 6.6.1 (our patched build): the doped cell's stress, less the undoped cell's and corrected for the plane waves' cutoff and the forces left on its atoms, over the host's stiffness. This is the strain that would free the cell, to first order, averaged over the dopant's orientations. It includes the free carriers' own effect. The bands below are at the undoped lattice, and the gap's further change is the undoped host's under this strain, in r²SCAN.", "known_error": "Against measured lattices, for 17 dopants in Si, Ge, diamond, GaAs, GaSb and two oxides, the median error in the strain over the dopants' density was 0.25 Å³, or 9%, with every sign right, which passed our check. In those oxides, Nb's in SrTiO₃ was 1% too large, and Sn's in In₂O₃ 37% too small. It has no layered host.", "mean_linear_strain_percent": 0.464, "by_axis_percent": {"across c": 0.523, "along c": 0.345}, "linear_strain_over_the_dopants'_density_ang3": 3.8, "gap's_further_change_eV": -0.089}, "bands": {"method": "Each method is a self-consistent run in VASP 6.6.1 (our patched build) on the structure above, with a Gaussian smearing of 0.08 eV and no spin–orbit coupling. Our own script unfolds its orbitals by projecting them on the host's Bloch states. A doped cell's band edge is where most of the weight of the host's edge state has gone, so the dopant's own states may lie in the gap beyond it. Where the dopant splits degenerate states, an edge or valley is the mean of those that fold onto one k-point of the cell. Changes are from the same cell with no dopant, and an edge's own shift is against the mean potential at the cores of the host's atoms beyond the dopant's neighbours. A share on an atom is that of the weight within all the atoms' spheres. Carriers count as free where over half of their orbital (or 35%, if that gives a whole number of them) lies on the host's few states nearest the edge, or nearly all on its nearest dozen, and the edge itself holds some. Two filled orbitals that share one such state evenly count as one. The plane waves reach 430 eV, with the PAW files Ga_d_GW, N_GW and Y_sv. The array folds host states near the conduction edge onto each other, and the dopant's self-consistent potential mixes them. The scattering potential is the root-mean-square matrix element between those that first become nearly level, about 1.21 eV from the edge and 0.61 Å⁻¹ apart, times the cell's volume. Where a second band is nearly level at the same wavevector, the mean includes the element with it too, which may be zero by symmetry. In the Born approximation the rate of scattering between them goes as its square. It isn't a mobility, and says nothing of scattering between other states. It's left out where the dopant mixes them strongly with further levels. Levels are from the doped cell's valence edge, and their ranges are over the k-points that were run. The dopant's own are the states with over a quarter of their weight on it, within the energies that were looked at.", "known_error": "For 11 isovalent dopants in tetrahedral hosts and In₂O₃, HSE06's change of gap, with the lattice free, always had the measured sign, and a median error of 0.02 eV, or 18% (15 to 34% in the meta-GGAs). It missed our check on the differences between one host's dopants. In our tests on F in ZnO and Al in Si, a cutoff of 620 eV with finer grids moved the meta-GGAs' change of gap, Fermi level and mass by at most 1%. For Al in 54 atoms of Si, a finer k-mesh moved HSE06's by 3%, 1% and under 1%. The array's shape matters. For 147 dopants in two shapes of cell, scaled to one concentration, r²SCAN's change of gap differed by a median of 0.012 eV (28% of it), and for one in ten by over 0.04 eV, or more than its own size. ", "HSE06, a screened hybrid": {"k_mesh": "2×2×2, shifted off Γ", "spin": "It was run without spin.", "outcome": "It gives no free carriers.", "undoped_gap_eV": 3.199, "gap_change_eV": 0.086, "conduction_edge": {"shift_eV": 0.038, "weight_kept_percent": 97, "on_the_dopant_percent": 1.1}, "valence_edge": {"shift_eV": -0.048, "weight_kept_percent": 97, "on_the_dopant_percent": 1.0}, "gap_between_the_cell's_filled_and_empty_bands_at_the_k_points_run_eV": 3.284, "conduction_band_at_the_level_that_one_electron_for_each_dopant_would_reach": {"slope_over_the_undoped_band's": 0.99, "with_only_the_seven_nearest_put_down_to_the_array": 0.99, "with_the_array's_own_slowing": 0.98, "weight_kept_percent": 96, "on_the_dopant_percent": 1.2, "mostly_in_its_shell": "f", "on_the_replaced_atom_when_undoped_percent": 1.0}, "scattering_potential_for_electrons_eV_ang3": 31.0, "dopant's_own_levels": [{"shell": "d", "lies": "in the conduction band", "mean_eV": 6.18, "filled_percent": 0, "on_the_dopant_percent": 34}], "energies_looked_at_eV": [-1.2, 6.8]}, "r²SCAN, a meta-GGA": {"k_mesh": "4×4×4, shifted off Γ", "spin": "It was run without spin.", "outcome": "It gives no free carriers.", "undoped_gap_eV": 2.327, "gap_change_eV": 0.088, "conduction_edge": {"shift_eV": 0.046, "weight_kept_percent": 96, "on_the_dopant_percent": 1.1}, "valence_edge": {"shift_eV": -0.042, "weight_kept_percent": 98, "on_the_dopant_percent": 1.1}, "gap_between_the_cell's_filled_and_empty_bands_at_the_k_points_run_eV": 2.414, "conduction_band_at_the_level_that_one_electron_for_each_dopant_would_reach": {"slope_over_the_undoped_band's": 1.0, "with_only_the_seven_nearest_put_down_to_the_array": 0.99, "with_the_array's_own_slowing": 0.98, "weight_kept_percent": 96, "on_the_dopant_percent": 1.1, "mostly_in_its_shell": "f", "on_the_replaced_atom_when_undoped_percent": 1.0}, "scattering_potential_for_electrons_eV_ang3": 27.0, "dopant's_own_levels": [{"shell": "d", "lies": "in the conduction band", "mean_eV": 5.35, "range_eV": [5.12, 5.61], "filled_percent": 0, "on_the_dopant_percent": 33}], "energies_looked_at_eV": [-1.2, 5.9]}, "TASK, a meta-GGA made for band gaps": {"k_mesh": "4×4×4, shifted off Γ", "spin": "It was run without spin.", "outcome": "It gives no free carriers.", "undoped_gap_eV": 2.987, "gap_change_eV": 0.094, "conduction_edge": {"shift_eV": 0.049, "weight_kept_percent": 96, "on_the_dopant_percent": 0.9}, "valence_edge": {"shift_eV": -0.045, "weight_kept_percent": 98, "on_the_dopant_percent": 1.1}, "gap_between_the_cell's_filled_and_empty_bands_at_the_k_points_run_eV": 3.08, "conduction_band_at_the_level_that_one_electron_for_each_dopant_would_reach": {"slope_over_the_undoped_band's": 1.0, "with_only_the_seven_nearest_put_down_to_the_array": 0.99, "with_the_array's_own_slowing": 0.98, "weight_kept_percent": 96, "on_the_dopant_percent": 0.9, "mostly_in_its_shell": "f", "on_the_replaced_atom_when_undoped_percent": 1.0}, "scattering_potential_for_electrons_eV_ang3": 30.0, "dopant's_own_levels": [{"shell": "d", "lies": "in the conduction band", "mean_eV": 6.17, "range_eV": [5.94, 6.4], "filled_percent": 0, "on_the_dopant_percent": 33}], "energies_looked_at_eV": [-1.2, 6.6]}, "LAK, a meta-GGA made for gaps and bonding": {"k_mesh": "4×4×4, shifted off Γ", "spin": "It was run without spin.", "outcome": "It gives no free carriers.", "undoped_gap_eV": 2.704, "gap_change_eV": 0.089, "conduction_edge": {"shift_eV": 0.045, "weight_kept_percent": 96, "on_the_dopant_percent": 1.1}, "valence_edge": {"shift_eV": -0.044, "weight_kept_percent": 98, "on_the_dopant_percent": 1.1}, "gap_between_the_cell's_filled_and_empty_bands_at_the_k_points_run_eV": 2.792, "conduction_band_at_the_level_that_one_electron_for_each_dopant_would_reach": {"slope_over_the_undoped_band's": 0.99, "with_only_the_seven_nearest_put_down_to_the_array": 0.99, "with_the_array's_own_slowing": 0.98, "weight_kept_percent": 96, "on_the_dopant_percent": 1.2, "mostly_in_its_shell": "f", "on_the_replaced_atom_when_undoped_percent": 1.0}, "scattering_potential_for_electrons_eV_ang3": 28.0, "dopant's_own_levels": [{"shell": "d", "lies": "in the conduction band", "mean_eV": 5.65, "range_eV": [5.42, 5.96], "filled_percent": 0, "on_the_dopant_percent": 35}], "energies_looked_at_eV": [-1.2, 6.3]}}, "run_times": ["PBEsol relaxation of a doped cell in VASP, 6 runs (72 atoms): 274 to 443 s each on 8 vCPUs (AMD EPYC).", "r²SCAN relaxation of a doped cell in VASP, 2 runs (72 atoms): 1,295 to 2,568 s each on 32 vCPUs (AMD EPYC, Intel Xeon).", "r²SCAN stress of the doped cell in VASP (72 atoms): 1,280 s on 16 vCPUs (Intel Xeon).", "r²SCAN stress of the undoped cell in VASP (72 atoms): 1,256 s on 16 vCPUs (AMD EPYC).", "r²SCAN bands of the doped cell in VASP (72 atoms): 768 s on 32 vCPUs (AMD EPYC).", "r²SCAN bands of the undoped cell in VASP (72 atoms): 495 s on 32 vCPUs (AMD EPYC).", "TASK bands of the doped cell in VASP (72 atoms): 783 s on 32 vCPUs (Intel Xeon).", "TASK bands of the undoped cell in VASP (72 atoms): 586 s on 32 vCPUs (AMD EPYC).", "LAK bands of the doped cell in VASP (72 atoms): 641 s on 32 vCPUs (Intel Xeon).", "LAK bands of the undoped cell in VASP (72 atoms): 437 s on 32 vCPUs (AMD EPYC).", "HSE06 bands of the doped cell in VASP (72 atoms): 6,039 s on 32 vCPUs (AMD EPYC).", "HSE06 bands of the undoped cell in VASP (72 atoms): 3,300 s on 32 vCPUs (AMD EPYC)."]}